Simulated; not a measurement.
{"formula": "HgSe", "space_group": "F-43m", "property": "relaxed structure and ground state", "method": {"name": "optB86b-vdW", "program": "VASP 6.6.1", "in_general": "The crystal is relaxed with density functional theory in VASP, a plane-wave PAW code, using optB86b-vdW, a nonlocal van der Waals functional, with spin. DFT starts from a learned potential's guess (PET-MAD or PET-OMat) where that lies near the starting structure, and from the starting structure too where the guess goes far. A few collinear magnetic orders are tried wherever a moment survives, and the relaxation keeps the starting symmetry unless such an order lowers it. All this is at 0 K, for perfectly ordered crystals, without zero-point energy, spin–orbit coupling or a Hubbard U. VASP gives the energies, forces and stresses, and our own optimiser moves the atoms and the cell, with the stress corrected for the finite cutoff."}, "structure": {"cell": {"a": 6.201}, "sites": [["Hg", "4a", 0, 0, 0], ["Se", "4c", 0.25, 0.25, 0.25]], "relaxed_in": "optB86b-vdW", "starting_structure": "a measured one from the Crystallography Open Database", "before_relaxation": {"space_group": "F-43m", "cell": {"a": 6.072}, "sites": [["Hg", "4a", 0, 0, 0], ["Se", "4c", 0.25, 0.25, 0.25]]}}, "values": {"volume_Å3_per_atom": 29.8, "density_g_per_cm3": 7.79, "formation_energy_eV_per_atom": -0.134, "band_gap_eV": 0.0, "magnetic_order": "none"}, "measured": ["Measured at an unlisted temperature: a = 6.084 Å (Earley, American Mineralogist 35, 337, 1950; COD 9000047). The relaxed volume is 5.9% larger.", "The calculation began from the structure of COD 1538962 (Inorganic Materials (USSR) 25, 198, 1989)."], "notes_on_the_results": {"notes": ["Relaxed HgSe: space group F-43m, 2 atoms in the primitive cell, 29.80 Å³ per atom, 7.79 g/cm³", "Neighbours: Hg has 4 Se at 2.69 Å [HgSe₄ tetrahedron]. Se has 4 Hg at 2.69 Å.", "Formation energy: −0.134 eV per atom, from β-Hg (space group I4/mmm; optB86b-vdW puts this form 20 meV per atom lower than α-Hg) and trigonal Se (space group P3_121).", "Magnetism: no moments. No lower state came from starting with parallel spins.", "Band gap (optB86b-vdW): none, or under 0.05 eV, as the valence and conduction bands touch or nearly do. The density of states at the Fermi level, averaged over about 0.1 eV, is under 0.02 per eV per atom."]}, "run_times": {"this_calculation": ["VASP, optB86b-vdW single point, 3 runs (2 atoms, light settings): from 14 s (9×9×9 k-mesh) to 22 s (9×9×9 k-mesh, spin-polarised) on 16 vCPUs (AMD EPYC), summing to 53 s.", "The learned potential PET-OMat, finite-difference Hessian to precondition DFT's relaxation, 2 runs (2 atoms): 8 to 11 s each on 4 vCPUs (AMD EPYC).", "VASP, optB86b-vdW relaxation, 2 runs (2 atoms, 3 steps): 39 s (9×9×9 k-mesh) and 65 s (12×12×12 k-mesh) on 16 vCPUs (AMD EPYC).", "VASP, optB86b-vdW single point with band energies (2 atoms, 9×9×9 k-mesh, bands at 302 k-points): 39 s on 16 vCPUs (AMD EPYC).", "Together these used 54 vCPU-minutes."]}}